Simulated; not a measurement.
{"formula": "C8H11Br3Ti", "space_group": "P-1", "property": "effective masses", "method": {"name": "r²SCAN+rVV10 without spin–orbit coupling or phonons, as the bare bands' conductivity masses, averaged over each edge's carriers at 300 K", "program": "The DFT code and BoltzTraP2 26.3.1"}, "notes": ["A carrier's mass is the harmonic mean over directions.", "The distance to the next band is the least at one k-point, among the states within 0.1 eV of the edge.", "A density-of-states mass gives the effective density of states at 300 K, and can lie under the conductivity mass where a band isn't parabolic.", "Values are capped at 50 mₑ. A heavier mass is only rough, and the interpolation's noise can make it far too light.", "Coordinates of k are in the reciprocal axes of the conventional cell.", "The remaining notes are on the crystal's structure and ground state.", "In a crystal of molecules, the gap in r²SCAN+rVV10 was typically 35 to 45% narrower than by G₀W₀ in our tests."], "structure": {"cell": {"a": 6.742, "b": 8.427, "c": 10.985, "alpha": 93.53, "beta": 95, "gamma": 113.28}, "sites": [["Ti", "2i", 0.0486, 0.1962, 0.2169], ["C", "2i", 0.1894, 0.5219, 0.7393], ["C", "2i", 0.2341, 0.7073, 0.7739], ["C", "2i", 0.2492, 0.7867, 0.8939], ["C", "2i", 0.2727, 0.8384, 0.6919], ["C", "2i", 0.2913, 0.8157, 0.5587], ["C", "2i", 0.2941, 0.9642, 0.8863], ["C", "2i", 0.3112, 0.9977, 0.7618], ["C", "2i", 0.3735, 0.1707, 0.715], ["H", "2i", 0.0647, 0.4648, 0.6604], ["H", "2i", 0.138, 0.445, 0.8159], ["H", "2i", 0.2043, 0.6806, 0.5203], ["H", "2i", 0.2252, 0.7207, 0.976], ["H", "2i", 0.2303, 0.8959, 0.5056], ["H", "2i", 0.2735, 0.1665, 0.6302], ["H", "2i", 0.3086, 0.0587, 0.9615], ["H", "2i", 0.3375, 0.5119, 0.7135], ["H", "2i", 0.3608, 0.2643, 0.7835], ["H", "2i", 0.4629, 0.8534, 0.5467], ["H", "2i", 0.4573, 0.7812, 0.3045], ["Br", "2i", 0.1455, 0.9518, 0.2061], ["Br", "2i", 0.2416, 0.3513, 0.4104], ["Br", "2i", 0.2592, 0.3781, 0.0749]], "relaxed_in": "r²SCAN+rVV10", "starting_structure": "a measured one from the Crystallography Open Database"}, "values": {"electron_mass_mₑ": 20, "electron_masses_by_direction_mₑ": {"at 5° from the normal to the ab plane": 9.9, "at 12° from [110]": 26, "at 3° from [1−10]": "over 50"}, "electron_density_of_states_mass_mₑ": 17, "effective_density_of_conduction_states_at_300_K_per_cm3": 1.8e+21, "conduction_bottom_at": "zone-boundary point k = (0.5, 0, −0.5)", "distance_to_the_next_conduction_band_eV": 0.0, "hole_mass_mₑ": 4.8, "hole_masses_by_direction_mₑ": {"at 2° from a": 1.9, "at 7° from the normal to the ab plane": 14, "at 13° from the normal to the ac plane": 41}, "hole_density_of_states_mass_mₑ": 6.6, "effective_density_of_valence_states_at_300_K_per_cm3": 4.2e+20, "valence_top_at": "zone-boundary point k = (0, 0.5, −0.5)", "distance_to_the_next_valence_band_eV": 0.01}, "ground_state": {"method": "r²SCAN+rVV10", "program": "dft", "energy_above_hull_meV_per_atom": 53, "magnetic_order": "none"}, "notes_on_the_results": {"notes": ["The conduction band comes within 0.02 eV of its bottom at the zone-boundary point k = (0, 0.5, −0.5) too.", "Electrons, whose edge lies at the zone-boundary point k = (0.5, 0, −0.5): 9.87 mₑ at 5° from the normal to the ab plane, 26.5 at 12° from [110] and 80 at 3° from [1−10], with a harmonic mean of 19.8. Their band comes within 0.02 eV of that edge at the zone-boundary point k = (0, 0.5, −0.5), where the gap counts as direct. Their density-of-states mass, with all bands and valleys, is 16.9 mₑ. At the edge's own wavevector, the next band lies 0.05 eV higher. Among the states within 0.1 eV of the edge, that vertical distance falls to zero."], "on_the_method": {"known_error": "We have no test on crystals of molecules or on bands as narrow as its electrons' and holes', whose masses depend strongly on the functional, and whose real carriers often hop as small polarons."}}, "run_times": {"this_property": ["r²SCAN+rVV10 single point with band energies, 6 runs (46 atoms, 24 k-points): from 7 s (bands at 2 k-points) to 39 s (bands at 320 k-points) on 16 vCPUs, summing to 2.4 min.", "BoltzTraP2, band interpolation and Boltzmann transport (46 atoms, 10 bands, 424 irreducible k-points): 5 s on 4 vCPUs (AMD EPYC).", "Together these used 38 vCPU-minutes."]}}